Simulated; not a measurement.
{"formula": "KSr2NbO5", "space_group": "Immm", "property": "effective masses", "method": {"name": "r²SCAN without spin–orbit coupling or phonons, as the bare bands' conductivity masses, averaged over each edge's carriers at 300 K", "program": "The DFT code and BoltzTraP2 26.3.1", "known_error": "We have no test on bands as narrow as its holes', whose masses depend strongly on the functional, and whose real carriers often hop as small polarons, while in our tests the electrons' masses of 12 semiconductors were 8% off HSE06's."}, "notes": ["A carrier's mass is the harmonic mean over directions.", "The distance to the next band is the least at one k-point, among the states within 0.1 eV of the edge.", "Coordinates of k are in the reciprocal axes of the conventional cell.", "The remaining notes are on the crystal's structure and ground state.", "In a wide-gap oxide of Ti, V, Nb, Ta, Mo or W, the gap in r²SCAN is typically 0 to 15% below the measured edge of absorption, by our tests."], "values": {"electron_mass_mₑ": 1.7, "electron_masses_by_direction_mₑ": {"along a": 0.85, "along c": 2.2, "along b": 5.8}, "electron_density_of_states_mass_mₑ": 3.2, "effective_density_of_conduction_states_at_300_K_per_cm3": 1.5e+20, "conduction_bottom_at": "Γ", "distance_to_the_next_conduction_band_eV": 0.0, "hole_mass_mₑ": 3.5, "hole_masses_by_direction_mₑ": {"along b": 1.4, "along c": 12, "along a": 17}, "hole_density_of_states_mass_mₑ": 7.5, "effective_density_of_valence_states_at_300_K_per_cm3": 5.2e+20, "valence_top_at": "near k = (0.17, 0, 1)", "distance_to_the_next_valence_band_eV": 0.18}, "structure": {"cell": {"a": 4.005, "b": 6.181, "c": 11.518}, "sites": [["K", "2a", 0, 0, 0], ["Sr", "4j", 0.5, 0, 0.2778], ["Nb", "2c", 0.5, 0.5, 0], ["O", "2d", 0.5, 0, 0.5], ["O", "8l", 0, 0.218, 0.3718]], "relaxed_in": "r²SCAN", "starting_structure": "a calculated one from the Alexandria database"}, "ground_state": {"method": "r²SCAN", "program": "dft", "energy_above_hull_meV_per_atom": 15, "magnetic_order": "none"}, "run_times": {"this_property": ["r²SCAN single point with band energies, 2 runs (9 atoms, 72 k-points): 4 s (bands at 1 k-point) and 12 s (bands at 77 k-points) on 4 vCPUs.", "r²SCAN single point with band energies, 4 runs (9 atoms, 72 k-points): from 5 s to 10 s (both of those: bands at 320 k-points) on 16 vCPUs, summing to 31 s.", "BoltzTraP2, band interpolation and Boltzmann transport (9 atoms, 6 bands, 579 irreducible k-points): 8 s on 4 vCPUs (AMD EPYC).", "Together these used 9.9 vCPU-minutes."]}}